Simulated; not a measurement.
{"formula": "RbNi4As3", "space_group": "P4/mmm", "property": "Bader charges", "method": {"name": "r²SCAN, with Bader's analysis of the density", "program": "our DFT code", "known_error": "In our tests on over 100 crystals, our DFT code's and VASP's mean charges of an element differed by 0.01 e in the median, and by about 0.3 e at most, in perchlorates, where our DFT code's match a calculation with all the electrons."}, "notes": ["Sites are numbered by element in the order of the structure's list, and are given only where an element's atoms differ by 0.05 e or more.", "A Bader charge is not an oxidation state: in a salt it's usually smaller, and in an alloy it also counts how the atoms share the space.", "Our own script averages the atoms' charges, and gives any maximum of the density on a bond between two like atoms of a non-metal or metalloid to those atoms.", "Electrons between the atoms, as in an electride, count as an atom's unless the density has a maximum there."], "values": {"mean_charges_e": {"Rb": 0.76, "Ni": 0.12, "As": -0.41}, "charges_of_unlike_sites_e": {"As1": -0.24, "As2": -0.49}, "mean_basin_volumes_Å3": {"Rb": 25.8, "Ni": 12.7, "As": 22.7}}, "structure": {"cell": {"a": 3.771, "c": 10.156}, "sites": [["Rb", "1a", 0, 0, 0], ["Ni", "4i", 0, 0.5, 0.3611], ["As", "1b", 0, 0, 0.5], ["As", "2h", 0.5, 0.5, 0.2269]], "relaxed_in": "r²SCAN", "starting_structure": "a calculated one from the Alexandria database"}, "ground_state": {"method": "r²SCAN", "program": "our DFT code", "energy_above_hull_meV_per_atom": 32, "magnetic_order": "none"}, "run_times": {"this_property": ["Our DFT code, r²SCAN single point with Bader charges (8 atoms, 588 k-points): 35 s on 4 vCPUs (Intel Xeon)."]}}